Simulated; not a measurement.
{"title": "On fluorinated monoclinic HfO₂(-111), with 18.3 F per nm², one Hf atom takes 3 HCOO in exchange for the surface's halide", "sort": "ligand exchange", "process": "A model of a step in thermal atomic layer etching. Materials and reagents are varied systematically, so this pair needn't be a known or workable etch.", "surface": "fluorinated monoclinic HfO₂(-111), with 18.3 F per nm². The reacting atom is one of the top Hf atoms, chosen for its bonds to F. As prepared it has 5 F and 3 O as neighbours, of which 1 F is terminal. But the starting surface here is a rebuilt form that a search found, 1.19 eV below the prepared one in r²SCAN+rVV10, in which the Hf atom has already come out onto the surface, 6.3 Å from its site, and has 6 F as neighbours. An O and an F have also traded sites 8 Å from that atom, which gives 0.2 eV of that gain.", "notation": "Each energy is that of its equation's right side less the left, so it's negative where energy is released. What isn't in square brackets is a gas.", "series": [{"series": "On fluorides and fluorinated surfaces, a metal atom takes 3 HCOO in exchange for the surface's halide", "what_changes": "the surface", "here": "fluorinated monoclinic HfO₂(-111), with 18.3 F per nm²"}, {"series": "On surfaces of HfO₂ that end in a halide, a metal atom takes 3 HCOO in exchange for the surface's halide", "what_changes": "the face or the site", "here": "fluorinated monoclinic HfO₂(-111), with 18.3 F per nm²"}, {"series": "On fluorinated monoclinic HfO₂(-111), with 18.3 F per nm², one Hf atom takes 3 of an anionic ligand in exchange for the surface's halide", "what_changes": "the ligand", "here": "HCOO"}, {"series": "On fluorinated monoclinic HfO₂(-111), with 18.3 F per nm², one Hf atom takes one HCOO after another", "what_changes": "their number", "here": 3}], "method": {"slab": "The slab was cut from the bulk crystal, with 3 trilayers, of which the lowest is held. Some of the top layer's O were each exchanged for two F, at places that were sought with the learned potential PET-MAD and ranked in r²SCAN+rVV10. That layer is an oxyfluoride, with about a quarter of the F below the surface. Its back has the same ending, which is held too. For this record DFT relaxed all but the 48 held atoms of the slab's 132 (Hf₃₆O₄₈F₄₈), in a periodic cell of 11.87 by 12.09 Å at 114° (1.31 nm²) that is 30 Å high.", "dft": "Plane-wave PAW DFT in our DFT code, with a cutoff of 570 eV (around which the plane waves fade out), the Γ point alone, Gaussian smearing of 0.02 eV and a dipole correction. Each gas is one molecule in a box, at the same cutoff. Structures were converged on r²SCAN+rVV10's own forces, to 0.03 eV/Å unless a doubt says otherwise, by our optimiser, in which a learned potential only chooses the next point. Each energy is then a single point with a search for lower electronic states, magnetic ones included. The values in HSE06-D3(BJ), rev-vdW-DF2, RPBE and ωB97M-V are such single points on r²SCAN+rVV10's structures, and not those methods' own minima or saddles. RPBE has no dispersion term, so can put a state that dispersion binds, as it does a large adsorbed molecule, far too high.", "search": "Each changed surface was searched with the potential PET-MAD-S 1.6, learned from r²SCAN without spin, with D3(BJ) added, in 528 to 816 relaxations from random starts, short hot dynamics, ligands placed anew and hops of anions. Only forms in which every ligand is whole and bonded to the reacting atom, and no other metal atom has moved by over 1.6 Å, were counted. Those counts include a deeper search, from new starts and with more moves of anions, for the starting surface, the surface with 2 HCOO on its Hf atom and 2 F fewer, the surface with 3 HCOO on its Hf atom and 3 F fewer and the surface without its Hf atom and 4 F. The prepared surface stays the start unless DFT puts another form over 0.1 eV lower. For the surface with 3 HCOO on its Hf atom and 3 F fewer, DFT also relaxed a form that was found from another start, or on the matching slab of Zr. A further search began from a form of the state before that DFT had relaxed. More starts were then made from these states' forms and their relatives' (with other ligands, or more or fewer, on this slab or a like one), and most were first relaxed and ranked with a second learned potential. Such a start led DFT to the given form of [the starting surface], [the surface with 2 HCOO on its Hf atom and 2 F fewer] and [the surface without its Hf atom and 4 F]. This record's counts and times leave out that ranking, and the starts that weren't kept. Molecules' shapes and spins were searched with the learned potential OrbMol-v2. DFT relaxed the lowest one or few of each, and its own lowest is given. A lower form may exist."}, "known_errors": ["This sort missed our check against the temperatures at which chlorosilanes and TiCl₄ begin to etch fluoride powders, which tests only an order. Over 17 cases, the energy of an atom's whole removal from one flat face in r²SCAN+rVV10 put 28 of 38 like pairs (74%) in the measured order, where the mark was 75% and chance gives 50%. Those cases rest on seven slabs, and no other ligand or sort of surface was tested.", "A search with twice the effort and another seed led DFT to a form of one of the changed surfaces over 0.1 eV lower in 11 of 46 repeated cases (by up to 1.33 eV). Those repeats were made without any deeper search. On halides, slabs with 1.5 to 2.1 times the atoms changed 12 cases' energies by 0.076 eV on average (2.1% of their mean size), and by at most 0.22. VASP, on the same structures and where it found the same total moments, changed 26 cases' energies by 0.035 eV on average (1.3% of their mean size), and by at most 0.18. A finer k-mesh changed 24 cases' energies by 0.007 eV on average (0.2% of their mean size), and by at most 0.08.", "With two or more ligands on the atom, one search alone can miss a far lower form. ", "Molecules and crystals passed our check of the changes between like cases, against measured or tabulated enthalpies, which include the vibrations that these energies lack. r²SCAN+rVV10's mean errors, with their shares of the enthalpies' mean size, were 0.17 eV (5%) for 19 sublimations of halides, 0.10 eV (9%) for 13 gaseous dimers and adducts, 0.31 eV (33%) for 9 gas reactions that each exchange two to four F for Cl (half of it from InF₃ alone) and 0.33 eV (35%) for 4 reactions that form gaseous acetylacetonates. In the first two groups its values mostly lie above the enthalpies. On r²SCAN+rVV10's structures the four shares were 4, 8, 50 and 52% in HSE06-D3(BJ); 11, 10, 39 and 46% in rev-vdW-DF2; 43, 42, 41 and 53% in RPBE; 4, 5, 35 and 24% in ωB97M-V.", "Energies are electronic ones, extrapolated to no smearing, with no zero-point, thermal or entropy terms and no spin–orbit coupling. They hold for this slab and coverage, and the slab's size wasn't varied for this case.", "These are differences between minima. No barrier was calculated, nor any decomposition of the ligands, and each gas is the one written molecule, though some would condense or form larger ones."], "doubts": ["Some of these results are doubtful; see the notes after them."], "values": [{"quantity": "energy to take up the last ligand from its acid", "definition": "[the surface with 2 HCOO on its Hf atom and 2 F fewer] + HCOOH → [the surface with 3 HCOO on its Hf atom and 3 F fewer] + HF", "eV": {"r²SCAN+rVV10": -0.22, "HSE06-D3(BJ)": -0.09, "rev-vdW-DF2": -0.08, "RPBE": 0.58, "ωB97M-V": -0.38}, "agreement": "The 4 methods with dispersion agree on the sign, and span 0.30 eV, or 136% of r²SCAN+rVV10's value. RPBE, without dispersion, has the opposite sign to r²SCAN+rVV10."}, {"quantity": "energy for the atom to leave with its ligands", "definition": "[the surface with 3 HCOO on its Hf atom and 3 F fewer] → [the surface without its Hf atom and 4 F] + HfF(HCOO)₃", "eV": {"r²SCAN+rVV10": 4.16, "HSE06-D3(BJ)": 3.94, "rev-vdW-DF2": 3.24, "RPBE": 0.42, "ωB97M-V": 4.38}, "agreement": "The 4 methods with dispersion agree on the sign, and span 1.14 eV, or 27% of r²SCAN+rVV10's value. RPBE, without dispersion, has the same sign as r²SCAN+rVV10."}, {"quantity": "energy for the atom to leave as its plain halide", "definition": "[the starting surface] → [the surface without its Hf atom and 4 F] + HfF₄", "eV": {"r²SCAN+rVV10": 2.78, "HSE06-D3(BJ)": 2.59, "rev-vdW-DF2": 2.19, "RPBE": 1.03, "ωB97M-V": 2.87}, "agreement": "The 4 methods with dispersion agree on the sign, and span 0.68 eV, or 24% of r²SCAN+rVV10's value. RPBE, without dispersion, has the same sign as r²SCAN+rVV10."}, {"quantity": "energy of the whole removal from this site", "definition": "[the starting surface] + 3 HCOOH → [the surface without its Hf atom and 4 F] + HfF(HCOO)₃ + 3 HF", "eV": {"r²SCAN+rVV10": 3.16, "HSE06-D3(BJ)": 3.06, "rev-vdW-DF2": 2.81, "RPBE": 2.21, "ωB97M-V": 3.16}, "agreement": "The 4 methods with dispersion agree on the sign, and span 0.35 eV, or 11% of r²SCAN+rVV10's value. RPBE, without dispersion, has the same sign as r²SCAN+rVV10."}], "notes": ["With 2 HCOO, 1 of the surface's own O has changed site. That state's energy includes this, on which the methods can differ much.", "With 2 HCOO, the Hf atom has moved 5.9 Å from its place in the rebuilt surface.", "With 3 HCOO, 1 of the surface's own O has changed site. That state's energy includes this, on which the methods can differ much.", "With 3 HCOO, the Hf atom has moved 5.7 Å from its place in the rebuilt surface."], "states": {"about": "All of these are r²SCAN+rVV10's, unless a key names another method. An atom's number is its place in the cell, and a bonded neighbour is any atom within about 1.3 times the sum of the covalent radii. A slab's gap and edges are those of the whole thin slab at its k-points, surface states and underside included, so they aren't the material's own. Where a molecule has no bound empty level, its LUMO is a state of its box. The dipole is the whole cell's, and is positive where its positive end is on top. Numbers differ from state to state. Positions are those of the reacting atom, its ligands and their bonded neighbours, or of the atoms around a vacancy, with the vacuum along +z.", "each": [{"state": "the starting surface", "formula": "Hf₃₆O₄₈F₄₈", "other_starts_relaxed_by_dft_lie_higher_by_eV": [0.22, 0.35, 0.62, 0.67, 0.68, 0.76, 0.77, 0.9, 1.19], "bonded_neighbours_Å": {"Hf112": "F127 1.88, F131 1.89, F95 1.89, F125 2.19, F130 2.20, F128 2.22"}, "bonds_that_tie_it_to_the_surface_Å": {"Hf112": [2.19, 2.2, 2.22]}, "bader_charges_e": {"Hf112": 2.85}, "gap_eV": {"r²SCAN+rVV10": 5.09, "HSE06-D3(BJ)": 6.27}, "band_edges_from_the_vacuum_eV": {"r²SCAN+rVV10": {"highest_filled": -9.91, "lowest_empty": -4.83}, "HSE06-D3(BJ)": {"highest_filled": -10.78, "lowest_empty": -4.51}}, "dipole_e_Å": -0.24, "positions_Å": "F95 0.26 -3.77 18.75; Hf112 -0.50 -2.18 18.07; F125 -1.22 -0.74 16.59; F127 -1.98 -1.86 19.19; F128 0.85 -2.43 16.33; F130 -1.84 -3.41 16.84; F131 0.70 -0.86 18.68"}, {"state": "the surface with 2 HCOO on its Hf atom and 2 F fewer", "formula": "Hf₃₆C₂H₂O₅₂F₄₆", "other_starts_relaxed_by_dft_lie_higher_by_eV": [0.12, 0.25, 0.25, 0.4, 0.43, 1.67, 1.67, 1.81, 1.94], "bonded_neighbours_Å": {"Hf111": "F129 1.88, F124 1.89, F127 2.13, F118 2.18, O133 2.08, O135 2.09"}, "bonds_that_tie_it_to_the_surface_Å": {"Hf111": [2.13, 2.18]}, "ligands'_bonds_to_metal_atoms_Å": ["HCOO: O131–Hf102 2.10, O133–Hf111 2.08", "HCOO: O135–Hf111 2.09, O137–Hf104 2.13"], "rise_from_its_starting_place_Å": -0.25, "bader_charges_e": {"Hf111": 2.85, "O131": -1.27, "O133": -1.28, "O135": -1.26, "O137": -1.27, "sum over the ligands": -1.32}, "gap_eV": {"r²SCAN+rVV10": 5.14, "HSE06-D3(BJ)": 6.34}, "dipole_e_Å": 0.4}, {"state": "the surface with 3 HCOO on its Hf atom and 3 F fewer", "formula": "Hf₃₆C₃H₃O₅₄F₄₅", "other_starts_relaxed_by_dft_lie_higher_by_eV": [0.36, 0.42, 0.47, 0.47, 0.54, 0.55, 1.83, 2.02, 2.02, 2.11], "bonded_neighbours_Å": {"Hf111": "F101 1.90, F121 2.07, F118 2.10, O132 2.05, O136 2.06, O140 2.07"}, "bonds_that_tie_it_to_the_surface_Å": {"Hf111": [2.07, 2.1]}, "ligands'_bonds_to_metal_atoms_Å": ["HCOO: O130–Hf102 2.17, O132–Hf111 2.05", "HCOO: O134–Hf103 2.15, O136–Hf111 2.06", "HCOO: O138–Hf104 2.17, O140–Hf111 2.07"], "rise_from_its_starting_place_Å": -0.38, "bader_charges_e": {"Hf111": 2.86, "O130": -1.27, "O132": -1.28, "O134": -1.27, "O136": -1.27, "O138": -1.26, "O140": -1.26, "sum over the ligands": -2.0}, "gap_eV": {"r²SCAN+rVV10": 4.87, "HSE06-D3(BJ)": 6.12}, "band_edges_from_the_vacuum_eV": {"r²SCAN+rVV10": {"highest_filled": -8.17, "lowest_empty": -3.3}, "HSE06-D3(BJ)": {"highest_filled": -8.99, "lowest_empty": -2.88}}, "dipole_e_Å": 0.97, "positions_Å": "F101 1.07 4.01 19.44; Hf102 4.57 3.27 14.62; Hf103 -1.83 -0.22 14.70; Hf104 -1.28 6.93 14.69; Hf111 0.93 3.28 17.69; F118 0.67 2.45 15.78; F121 1.89 4.64 16.45; O130 4.66 3.21 16.78; C131 4.09 2.69 17.76; O132 2.83 2.55 17.88; H133 4.70 2.34 18.60; O134 -0.94 0.10 16.62; C135 -0.31 0.33 17.66; O136 -0.01 1.50 18.09; H137 0.01 -0.51 18.29; O138 -0.74 6.80 16.78; C139 -0.64 5.90 17.64; O140 -0.59 4.66 17.38; H141 -0.58 6.21 18.69"}, {"state": "HCOOH", "formula": "CH₂O₂", "bonded_neighbours_Å": {"H1": "O2 0.97"}, "bader_charges_e": {"H1": 0.59, "O4": -1.21}}, {"state": "HF", "formula": "HF", "bonded_neighbours_Å": {"H1": "F2 0.92"}, "bader_charges_e": {"H1": 0.72, "F2": -0.72}}, {"state": "the surface without its Hf atom and 4 F", "formula": "Hf₃₅O₄₈F₄₄", "other_starts_relaxed_by_dft_lie_higher_by_eV": [0.29, 0.32, 0.35, 0.35, 0.69, 0.93, 1.0, 1.0, 1.02, 1.18], "bonded_neighbours_Å": {"F124": "Hf105 1.89", "F126": "Hf111 1.89", "F121": "Hf103 1.89", "Hf105": "F124 1.89, F100 2.22, O93 2.11, O110 2.14, O88 2.18, O86 2.21, O80 2.23", "F123": "Hf106 1.90", "Hf112": "F127 1.87, F116 2.10, F99 2.22, F113 2.43, O85 2.05, O110 2.12, O88 2.14", "Hf106": "F123 1.90, F119 2.18, O89 2.10, O108 2.12, O85 2.14, O91 2.23, O79 2.27"}, "gap_eV": {"r²SCAN+rVV10": 5.04, "HSE06-D3(BJ)": 6.23}, "dipole_e_Å": -0.01, "positions_Å": "Hf105 -3.50 9.35 14.50; Hf106 2.61 13.06 14.53; Hf112 -0.61 10.79 15.18; F121 -6.46 10.78 16.63; F123 2.82 12.85 16.41; F124 -3.72 9.42 16.38; F126 -7.11 7.24 16.94"}, {"state": "HfF(HCOO)₃", "formula": "HfC₃H₃O₆F", "other_starts_relaxed_by_dft_lie_higher_by_eV": [0.1], "bonded_neighbours_Å": {"Hf1": "F2 1.89, O7 2.16, O5 2.17, O11 2.17, O13 2.22, O3 2.22, O9 2.22, C12 2.54, C4 2.54, C8 2.54"}, "bader_charges_e": {"Hf1": 2.76, "F2": -0.69, "O3": -1.24, "O5": -1.23, "O7": -1.23, "O9": -1.24, "O11": -1.23, "O13": -1.25}, "homo_lumo_gap_eV": {"r²SCAN+rVV10": 5.79, "HSE06-D3(BJ)": 7.2}, "positions_Å": "Hf1 7.38 7.75 9.59; F2 6.46 6.53 10.70; O3 8.02 9.02 11.29; C4 7.10 9.83 11.01; O5 6.35 9.60 10.01; H6 6.95 10.73 11.62; O7 6.04 7.88 7.89; C8 6.57 6.86 7.34; O9 7.53 6.28 7.92; H10 6.19 6.49 6.38; O11 9.40 7.02 9.88; C12 9.86 7.90 9.10; O13 9.08 8.73 8.54; H14 10.94 7.95 8.90"}, {"state": "HfF₄", "formula": "HfF₄", "bonded_neighbours_Å": {"Hf1": "F5 1.89, F2 1.89, F4 1.89, F3 1.89"}, "bader_charges_e": {"Hf1": 2.78, "F5": -0.69}}]}, "notes_on_the_results": {"doubts": ["In the surface with 2 HCOO on its Hf atom and 2 F fewer, 5 atoms that lay over 6 Å from the site have moved by over 0.9 Å, so its energy includes a wider rearrangement, and may depend on the cell.", "In the surface with 3 HCOO on its Hf atom and 3 F fewer, 3 atoms that lay over 6 Å from the site have moved by over 0.9 Å, so its energy includes a wider rearrangement, and may depend on the cell."]}, "run_times": ["r²SCAN+rVV10 relaxation in our DFT code, with the learned potential PET-MAD choosing the steps, 57 runs (127 to 141 atoms): 49 to 376 s each on 16 vCPUs (AMD EPYC, AMD EPYC 9755, Intel Xeon).", "r²SCAN+rVV10 single point in our DFT code, with a search for lower electronic states, 57 runs (127 to 141 atoms): 107 to 774 s each on 16 vCPUs (AMD EPYC, AMD EPYC 9755, Intel Xeon, Intel Xeon 6975P-C).", "search for low forms with the learned potential PET-MAD and D3(BJ), 15 runs (127 to 141 atoms): 1,034 to 7,821 s each on 16 vCPUs (AMD EPYC, Intel Xeon).", "search for low forms with the learned potential PET-MAD and D3(BJ), 2 runs (132 atoms): 2,645 to 3,143 s each on 32 vCPUs (AMD EPYC).", "rev-vdW-DF2 single point in our DFT code, with a search for lower electronic states, 5 runs (127 to 141 atoms): 71 to 191 s each on 16 vCPUs (AMD EPYC, AMD EPYC 9755).", "RPBE single point in our DFT code, with a search for lower electronic states, 5 runs (127 to 141 atoms): 51 to 153 s each on 16 vCPUs (AMD EPYC, AMD EPYC 9755).", "HSE06-D3(BJ) single point in our DFT code, with a search for lower electronic states, 5 runs (127 to 141 atoms): 23 to 26 s each on one H100.", "ωB97M-V single point in our DFT code, with a search for lower electronic states, 5 runs (127 to 141 atoms): 56 to 74 s each on one H100.", "search for a molecule's low forms with the learned potential OrbMol-v2, 4 runs (2 to 14 atoms): 11 to 33 s each on 8 vCPUs (AMD EPYC, Intel Xeon).", "r²SCAN+rVV10 relaxation of a molecule in our DFT code, with the learned potential OrbMol-v2 choosing the steps, 5 runs (2 to 14 atoms): 12 to 52 s each on 16 vCPUs (AMD EPYC).", "r²SCAN+rVV10 single point of a molecule in our DFT code, with a search for lower electronic states, 3 runs (2 to 5 atoms): 32 to 57 s each on 8 vCPUs (AMD EPYC).", "rev-vdW-DF2 single point of a molecule in our DFT code, with a search for lower electronic states, 3 runs (2 to 5 atoms): 18 to 22 s each on 8 vCPUs (AMD EPYC).", "RPBE single point of a molecule in our DFT code, with a search for lower electronic states, 3 runs (2 to 5 atoms): 9 to 13 s each on 8 vCPUs (AMD EPYC).", "HSE06-D3(BJ) single point of a molecule in our DFT code, with a search for lower electronic states, 2 runs (2 to 5 atoms): 19 to 28 s each on 8 vCPUs (AMD EPYC).", "ωB97M-V single point of a molecule in our DFT code, with a search for lower electronic states, 2 runs (2 to 5 atoms): 66 to 72 s each on 8 vCPUs (AMD EPYC).", "r²SCAN+rVV10 single point of a molecule in our DFT code, with a search for lower electronic states, 2 runs (14 atoms): 49 to 75 s each on 16 vCPUs (AMD EPYC, Intel Xeon).", "rev-vdW-DF2 single point of a molecule in our DFT code, with a search for lower electronic states (14 atoms): 38 s on 16 vCPUs (AMD EPYC).", "RPBE single point of a molecule in our DFT code, with a search for lower electronic states (14 atoms): 20 s on 16 vCPUs (AMD EPYC).", "HSE06-D3(BJ) single point of a molecule in our DFT code, with a search for lower electronic states, 2 runs (5 to 14 atoms): 11 to 12 s each on one H200.", "ωB97M-V single point of a molecule in our DFT code, with a search for lower electronic states (14 atoms): 36 s on one H200.", "ωB97M-V single point of a molecule in our DFT code, with a search for lower electronic states (5 atoms): 17 s on one H100."]}